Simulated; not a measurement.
{"material": "amorphous BaO on GaN", "family": "amorphous insulators on GaN and silicon carbide", "design": {"channel": "GaN", "host": "Ba", "guest": null, "share": 0.5, "nitrogen": 0}, "what": "band alignment of amorphous BaO on GaN(0001)", "method": "The line-up is the mean of 10 stacks in r²SCAN, and the insulator's edges are the median of 4 vibrating cells in dielectric-dependent PBE0. All were quenched with the learned potential PET-MAD. The channel's edges are HSE06's, with spin–orbit coupling. The code is our DFT code, but for the channel's lattice and spin–orbit shift and the permittivity, which are VASP's. The interfaces are abrupt, with no interlayer. A stack has a gap if r²SCAN gives it over 0.3 eV at its one k-point. The others are averaged in, and the barriers are unsound if they are the majority. VASP is version 6.6.1, in our patched build r9 for the channel, and our patched build r10 for the permittivity. Stacks and cells of the glass are tested by their structures, with limits of our own, and those that fail are left out of the means. A stack fails if no chain of bonds leads through its insulator, if it holds a molecule of N₂, or if it partly crystallised. A cell of the glass fails for either of the last two reasons, and also counts as partly crystallised if neighbouring cations' bond-order vectors q₆ overlap by over 0.5 on average. One with a bond between two anions is also run in r²SCAN on 2×2×2 k-points, and fails unless it has a gap of at least 0.5 eV there. Any that fail several tests are counted under only one. The method's own check against measurements was made without these tests. PET-MAD gives forces in two ways, as the gradient of its energy and by a quicker direct prediction, which needn't agree with it. The glass alone was quenched with the gradient. The stacks, and the glasses in the method's own check against measurements, were quenched with the direct forces. On average, the middles of the stacks' films are 82% as dense as the glass. The optical permittivity is from r²SCAN in VASP.", "check_against_measurements": {"summary": "Barriers for holes were compared with 18 photoemission values from three groups, mostly of simple oxides on GaN. A change of insulator within one group's values was 0.63 eV off, against 1.03 eV for predicting no change, but among the metal oxides alone it was hardly better than predicting no change. Barriers for electrons failed the same check (1.6 eV off, no better than no change), and oxynitrides, the interface's own dipole and the other properties are unchecked.", "properties": {"barrier for holes": {"bar": "missed, with an error in a change of 0.63 eV, where 0.5 was allowed and predicting no change gives 1.03", "least_change_taken_as_resolved": "0.65 eV"}}, "failed": {"barrier for electrons": "an error in a change of 1.63 eV, against a bar of 0.50 and 1.60 for predicting no change"}}, "known_limit": "Against 12 measured cases on GaN and SiC, ten of this method's conduction edges were within about 0.8 eV, as often high as low. MgO's was about 3 eV too low, and that of an oxide of Al and Ti 1.5 eV too high. So a change in the barrier for electrons between insulators was no better than predicting none.", "caveats": ["By our own rule, a cell is partly crystallised if its cations' strongest Bragg peak is over half a perfect crystal's. Glassy ones have 0.15 to 0.4 of it, and some lie between.", "The hybrid's gaps of these glasses can miss those of real films by about 2 eV either way. Silica's is 9.9 eV against a measured 8.9 (Afanas'ev and Stesmans, 2000), and MgO's barriers on GaN are 2.3 eV for holes and 0.1 for electrons, against a measured 1.2 and 2.8 (Supardan and colleagues, 2019)."], "percent_of_stacks_with_a_gap": null, "channel_gap_ev": 3.154, "values": {"electron_barrier_ev": null, "hole_barrier_ev": null, "insulator_gap_ev": 3.97, "density_g_cm3": 5.281, "optical_permittivity": 3.736}, "standard_errors_of_sampling": {"electron_barrier_ev": null, "hole_barrier_ev": null, "insulator_gap_ev": 0.14, "density_g_cm3": 0.078, "optical_permittivity": 0.028}, "tests_of_the_structures": {"stacks": {"calculated": 10, "passed": 10}, "cells_of_the_glass": {"calculated": 6, "passed": 4, "partly_crystallised": 2}}, "definitions": "The barrier for holes is the channel's valence edge less the insulator's, and that for electrons is the insulator's conduction edge less the channel's. By our own rule, the glass's valence edge passes over one filled level for every 20 anions, which in oxides usually puts it 0.2 to 0.7 eV under the highest, and with nitrogen can put it further. Its conduction edge passes over up to as many empty levels that are spread over fewer than ten atoms.", "notes_on_the_results": {"why_null": "Values of percent_of_stacks_with_a_gap, electron_barrier_ev and hole_barrier_ev that aren't known to be sound are left out."}, "run_times": ["r²SCAN and HSE06 on the channel's crystal in our DFT code (4 atoms): 11 s on 16 vCPUs (Intel Xeon).", "melt and quench of the insulator on the channel with PET-MAD, 10 runs (271 atoms): 579 to 2,046 s each on 16 vCPUs (AMD EPYC, Intel Xeon).", "r²SCAN relaxation of the stack in our DFT code, 10 runs (361 atoms): 545 to 1,443 s each on 16 vCPUs (AMD EPYC, Intel Xeon).", "melt, quench and vibrations of the glass with PET-MAD, on its energy's gradient, 6 runs (88 atoms): 2,094 to 2,319 s each on 4 vCPUs (AMD EPYC).", "r²SCAN relaxation of the glass in our DFT code, 6 runs (88 atoms): 248 to 737 s each on 16 vCPUs (AMD EPYC).", "levels of the glass in our DFT code, once with HSE06 and twice with dielectric-dependent PBE0, 6 runs (88 atoms): 301 to 802 s each on 16 vCPUs (AMD EPYC, Intel Xeon)."]}